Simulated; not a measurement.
{"formula": "CaAgZnSi2", "space_group": "I-4m2", "property": "relaxed structure and formation energy", "method": {"name": "r²SCAN", "program": "dft", "known_error": "On alloys and other crystals with few anions or none in our tests, it missed measured formation enthalpies by 0.05 eV per atom and volumes by 1.5% on average. Its competing phases and elements may have used any of our builds. Put on one zero, their energies agreed within 0.13 meV per atom in nine of ten, but about one magnetic run in fifty ended in another state."}, "notes": ["A learned potential took the relaxation's first steps, and DFT finished it. No distortion of lower symmetry was looked for, except any that an order of spins or orbitals brings, so the crystal may be unstable against one.", "The hull is built from a list of measured and predicted phases of these elements, in the same method. Most of those were relaxed by a learned potential and then loosely by DFT, which in a few left the potential's cell as it was.", "In our tests the cohesive energies of 22 transition metals missed by 0.4 eV per atom on average, and a compound carries its elements' errors in proportion.", "The states at the Fermi level are averaged over about 0.1 eV.", "The formation energy is relative to fcc Ca, fcc Ag, hcp Zn and diamond Si.", "Our list of phases has no other structure of this formula, so none was compared."], "values": {"formation_energy_eV_per_atom": -0.339, "energy_above_hull_meV_per_atom": 0, "cohesive_energy_eV_per_atom": 3.49, "band_gap_eV": 0.0, "states_at_fermi_level_per_eV_per_atom": 0.18, "unenhanced_sommerfeld_coefficient_mJ_per_K2_per_mol_of_atoms": 0.42, "density_g_per_cm3": 4.86, "volume_Å3_per_atom": 18.4, "magnetic_order": "none", "dimensions_of_bonding": 3, "is_polar": false, "nearest_neighbours_Å": {"Si–Si": 2.31, "Ag–Si": 2.56, "Zn–Si": 2.56, "Ca–Si": 3.18}, "neighbours": {"Ca": "8 Si at 3.18 Å, 4 Ag at 3.36 Å and 4 Zn at 3.36 Å", "Ag": "4 Si at 2.56 Å, 4 Zn at 2.96 Å and 4 Ca at 3.36 Å", "Zn": "4 Si at 2.56 Å, 4 Ag at 2.96 Å and 4 Ca at 3.36 Å", "Si": "1 Si at 2.31 Å, 2 Ag at 2.56 Å, 2 Zn at 2.56 Å and 4 Ca at 3.18 Å"}, "lowest_mixture_of_other_formulas": [{"formula": "Ca2AgSi3", "space_group": "Fmmm", "share_of_atoms": 0.436, "formation_energy_eV_per_atom": -0.516, "structure_is_from": "the Materials Project"}, {"formula": "Ca2Zn5Si3", "space_group": "P4mm", "share_of_atoms": 0.273, "formation_energy_eV_per_atom": -0.361, "structure_is_by_analogy": true}, {"formula": "Ag2Zn", "space_group": "P-62m", "share_of_atoms": 0.191, "formation_energy_eV_per_atom": -0.038, "structure_is_from": "Alexandria"}, {"formula": "Si", "share_of_atoms": 0.1}], "energy_above_that_mixture_meV_per_atom": -8}, "structure": {"cell": {"a": 4.185, "c": 10.506}, "sites": [["Ca", "2a", 0, 0, 0], ["Ag", "2c", 0, 0.5, 0.25], ["Zn", "2d", 0, 0.5, 0.75], ["Si", "4e", 0, 0, 0.39]], "relaxed_in": "r²SCAN", "before_relaxation": {"source": "a calculated one from the Open Quantum Materials Database", "space_group": "I-4m2", "cell": {"a": 4.211, "c": 10.559}, "sites": [["Ca", "2a", 0, 0, 0], ["Ag", "2c", 0, 0.5, 0.25], ["Zn", "2d", 0, 0.5, 0.75], ["Si", "4e", 0, 0, 0.39]]}}, "notes_on_the_results": {"notes": ["The relaxed crystal is itself among the listed phases, one from OQMD.", "No lower state came from starting with parallel spins."]}, "run_times": {"relaxation_and_ground_state": ["The learned potential PET-MAD, first guess at the structure, which DFT may not use (5 atoms): 13 s on 4 vCPUs (Intel Xeon).", "r²SCAN single point, 5 runs (5 atoms): from 7 s (400 k-points, light settings) to 12 s (972 k-points) on 4 vCPUs (AMD EPYC), summing to 44 s.", "r²SCAN relaxation, 2 runs (5 atoms): 13 s (400 k-points, 6 steps) and 18 s (972 k-points, 4 steps) on 4 vCPUs (AMD EPYC).", "r²SCAN single point with band energies (5 atoms, 512 k-points, bands at 210 k-points): 19 s on 4 vCPUs (AMD EPYC).", "Together these used 7.1 vCPU-minutes."]}}